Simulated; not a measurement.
{"formula": "RaF4", "space_group": "R-3m", "property": "relaxed structure and formation energy", "method": {"name": "r²SCAN", "program": "dft", "known_error": "On oxides and halides in our tests, it missed measured formation enthalpies by 0.07 eV per atom and volumes by 1% on average."}, "notes": ["The values with spin–orbit coupling rest on a further run, with no atom moved. All the others leave it out.", "The hull is built from a list of measured and predicted phases of these elements, in the same method. Most of those were relaxed by a learned potential and then loosely by DFT, which in a few left the potential's cell as it was.", "A label such as F1 counts that element's sites, in the structure's order.", "The formation energy is relative to bcc Ra and F₂ molecules.", "Nearly all the compounds of Ra from which the hull is built are copies of like elements' compounds, so a missing competing phase is likelier than usual.", "Radium has no stable isotope, so this crystal is radioactive.", "The gap of a halide in r²SCAN is typically 25 to 35% too narrow, by our tests."], "values": {"formation_energy_eV_per_atom": -2.482, "energy_above_hull_meV_per_atom": 0, "cohesive_energy_eV_per_atom": 3.48, "band_gap_eV": 1.99, "gap_is_direct": false, "least_direct_gap_eV": 2.01, "density_g_per_cm3": 6.65, "volume_Å3_per_atom": 15.07, "magnetic_order": "none", "formation_energy_with_spin_orbit_eV_per_atom": -2.479, "band_gap_with_spin_orbit_eV": 1.94, "least_direct_gap_with_spin_orbit_eV": 1.95, "dimensions_of_bonding": 3, "is_polar": false, "nearest_neighbours_Å": {"F–F": 1.61, "Ra–F": 2.76}, "neighbours": {"Ra": "14 F (2 at 2.76, 6 at 2.95 and 6 at 2.98 Å)", "F1": "1 F at 2.06 Å and 4 Ra (1 at 2.76 and 3 at 2.95 Å)", "F2": "1 F at 1.61 Å and 3 Ra at 2.98 Å"}, "lowest_mixture_of_other_formulas": [{"formula": "RaF3", "space_group": "P2_1/m", "share_of_atoms": 0.8, "formation_energy_eV_per_atom": -3.081, "structure_is_by_analogy": true}, {"formula": "F2", "space_group": "C2/c", "share_of_atoms": 0.2, "formation_energy_eV_per_atom": -0.048, "structure_is_from": "the Materials Project"}], "energy_above_that_mixture_meV_per_atom": -8}, "structure": {"cell": {"a": 4.819, "c": 11.241}, "sites": [["Ra", "3a", 0, 0, 0], ["F", "6c", 0, 0, 0.2455], ["F", "6c", 0, 0, 0.4284]], "relaxed_in": "r²SCAN", "before_relaxation": {"source": "a guess, made by putting other elements into another crystal's structure, with its cell estimated from like compounds, by learned potentials and a fit to DFT's volumes", "space_group": "P-1", "cell": {"a": 4.473, "b": 5.141, "c": 7.018, "alpha": 78.93, "beta": 89.33, "gamma": 86.32}, "sites": [["Ra", "2i", 0.2439, 0.2611, 0.2529], ["F", "2i", 0.0813, 0.2412, 0.681], ["F", "2i", 0.2309, 0.7272, 0.9678], ["F", "2i", 0.2826, 0.7794, 0.5205], ["F", "2i", 0.388, 0.2583, 0.8438]]}}, "notes_on_the_results": {"notes": ["DFT reaches this structure both by itself and after a learned potential has taken the relaxation's first steps. No distortion of lower symmetry was looked for, except any that an order of spins or orbitals brings, so the crystal may be unstable against one.", "The crystal's relaxation began in space group P-1 with 10 atoms in the primitive cell, and ended within 0.03 Å of the higher symmetry of space group R-3m.", "Through its 14 F, Ra shares faces with 6 Ra, and edges with 6 Ra.", "Another structure of this formula, one built by analogy with a form of BaF₄, in space group P2_1/m, is level with the crystal, and has nearly the same volume.", "No moments survive from a start with parallel spins.", "The band gap is indirect, from the zone-boundary point k = (0.5, 0, 0.5) to a point near k = (0, 0.08, 0.56). The least direct gap lies at a point near k = (0.19, 0, 0.55). Here k is in the reciprocal axes of the conventional cell."]}, "run_times": {"relaxation_and_ground_state": ["The learned potential PET-MAD, first guess at the structure, which DFT may not use (10 atoms): 11 s on 4 vCPUs (Intel Xeon).", "r²SCAN single point, 5 runs: from 4 s (5 atoms, 80 k-points) to 2.2 min (10 atoms, 60 k-points, spin-polarised) on 4 vCPUs (Intel Xeon), summing to 4.5 min.", "r²SCAN relaxation, 4 runs (10 atoms): from 10 s (60 k-points, 2 steps) to 89 s (140 k-points, 12 steps) on 16 vCPUs (Intel Xeon), summing to 2.5 min.", "r²SCAN relaxation (5 atoms, 5×5×5 k-mesh, 2 steps): 8 s on 4 vCPUs (Intel Xeon).", "r²SCAN single point with band energies, 3 runs (5 atoms, 5×5×5 k-mesh): from 5 s (bands at 30 k-points) to 11 s (bands at 102 k-points) on 4 vCPUs (Intel Xeon), summing to 22 s.", "r²SCAN+SOC single point with band energies (5 atoms, 80 k-points, bands at 10 k-points): 19 s on 4 vCPUs (Intel Xeon).", "Together these used 62 vCPU-minutes."]}}